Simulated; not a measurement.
{"formula": "YIrGe2", "space_group": "Immm", "property": "orbital make-up of the electronic states", "method": {"name": "r²SCAN, with Löwdin's projections of the states", "program": "our DFT code", "known_error": "In our tests on 61 crystals, our DFT code and VASP agreed within 0.05 eV on a centre and 1 point on a share nine times in ten, but another choice of orbitals often changes a share by 10 to 60% of itself, and typically moves a centre by 0.1 eV, or by 0.3 for an early metal's d and 0.7 for a metal's p."}, "notes": ["Our DFT code projects the states on free atoms' orbitals, made orthogonal by Löwdin's method, and our own script averages over energy, so counts and shares are approximate.", "A shell's centre is the mean energy of the middle 80% of its filled states, over all its element's atoms, and its marks are the means around their 10% and 90% points. Its count includes its share of the bonds, so a formally empty shell has one too.", "Energies are from the Fermi level, and states are counted down to −12 eV, or −17 for Y 4d, Ge 4s and Ge 4p. A shell may have gaps between its marks, so its centre is a mean and needn't be a level. Weight in a distant band can pull a mark far out, and the centre too.", "Densities of states are of both spins, and are converged to about 5%, except beside narrow peaks and in dips. Those at the Fermi level are averaged over about 0.1 eV, so beside a steep edge they take in its tail.", "The rest of the states lies in shells that aren't named, such as most elements' outer s, or in no orbital, as between the atoms. Most metals' empty p shells aren't projected on, so their neighbours' counts and shares take in part of that weight.", "The d shell of Y is wide enough to take in part of the neighbours' states, so its weight in the filled states and at the Fermi level can be too high.", "These states are calculated without spin–orbit coupling, which would split Ir 5d."], "structure": {"cell": {"a": 4.267, "b": 8.836, "c": 16.075}, "sites": [["Y", "4g", 0, 0.2396, 0], ["Y", "4i", 0, 0, 0.2058], ["Ir", "8l", 0, 0.2485, 0.3546], ["Ge", "4i", 0, 0, 0.4224], ["Ge", "4j", 0.5, 0, 0.0767], ["Ge", "8l", 0, 0.346, 0.201]], "relaxed_in": "r²SCAN", "starting_structure": "a calculated one from the Materials Project"}, "values": {"filled_shells": {"Y 4d": {"electrons_per_atom": 2.1, "centre_eV": -2.86, "lower_mark_eV": -8.5, "upper_mark_eV": -0.5}, "Ir 5d": {"electrons_per_atom": 8.1, "centre_eV": -3.16, "lower_mark_eV": -5.4, "upper_mark_eV": -1.3}, "Ge 4s": {"electrons_per_atom": 1.4, "centre_eV": -9.07, "lower_mark_eV": -11.1, "upper_mark_eV": -3.9}, "Ge 4p": {"electrons_per_atom": 2.8, "centre_eV": -3.5, "lower_mark_eV": -7.1, "upper_mark_eV": -0.9}}, "states_at_the_fermi_level_per_eV_per_atom": 0.29, "mean_states_per_eV_per_atom_in_ranges_from_the_fermi_level": {"−1.5 to 0 eV": 0.52, "−0.3 to 0 eV": 0.33, "0 to 0.3 eV": 0.3, "0 to 1.5 eV": 0.28}, "shares_at_the_fermi_level_percent": {"Y 4d": 33, "Ge 4p": 31, "Ir 5d": 26, "Ge 4s": 4, "the rest": 6}, "states_at_the_fermi_level_per_eV_per_atom_of_its_element": {"Y 4d": 0.38, "Ir 5d": 0.3, "Ge 4s": 0.021, "Ge 4p": 0.18}}, "ground_state": {"method": "r²SCAN", "program": "our DFT code", "energy_above_hull_meV_per_atom": 0, "magnetic_order": "none"}, "notes_on_the_results": {"notes": ["Within 1.5 eV of the Fermi level the density of states, per eV and atom and averaged over about 0.1 eV, is highest (0.72) at −0.85 eV. Within 1.5 eV of the Fermi level it is lowest (0.20) at +1.40 eV."]}, "run_times": {"this_property": ["Our DFT code, r²SCAN single point with density of states (16 atoms, 9×9×9 k-mesh, 16×16×16 k-mesh for the density of states): 2.6 min on 16 vCPUs (AMD EPYC)."]}}